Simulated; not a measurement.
{"formula": "Co2RuInN", "space_group": "P4/mmm", "property": "plasma frequency and Fermi velocity", "method": {"name": "r²SCAN", "program": "The DFT code and BoltzTraP2 26.3.1", "known_error": "In our tests on 28 metals, its plasma frequencies missed the measured ones by 13% in the median and were mostly too high, most of all in the magnets Fe and FeSn, at 1.7 and 2.6 times the measured."}, "notes": ["BoltzTraP2 interpolated the bands from 588 irreducible k-points. The sums over the Fermi surface are at 300 K, without spin–orbit coupling. The plasma frequency is Drude's, unscreened. All electrons are taken to have one mean free path λ, which isn't calculated. Correlations that make electrons heavier are left out.", "These are the figures of the magnetic order that is given, and can change much with that order.", "The remaining notes are on the crystal's structure and ground state.", "r²SCAN can give a metal moments that are too large, or that the real one lacks, and can choose the wrong order.", "r²SCAN puts the magnetic metals Cr, Fe and Co too low in energy beside many of their compounds, so this crystal's energy above the hull may be too high."], "caution": "The crystal's structure or ground state is in some doubt; see the notes after the results.", "structure": {"cell": {"a": 3.863, "c": 4.06}, "sites": [["Co", "2e", 0, 0.5, 0.5], ["Ru", "1a", 0, 0, 0], ["In", "1c", 0.5, 0.5, 0], ["N", "1b", 0, 0, 0.5]], "relaxed_in": "r²SCAN", "starting_structure": "a calculated one from the Alexandria database"}, "values": {"plasma_frequency_eV": 2.18, "rms_fermi_velocity_1e5_m_per_s": 2.45, "resistivity_times_mean_free_path_1e-16_ohm_m2": 28.5, "lowest_plasma_frequency_eV": 1.98, "highest_plasma_frequency_eV": 2.27, "resistivity_times_mean_free_path_along_best_axis_1e-16_ohm_m2": 27.7, "resistivity_times_mean_free_path_along_worst_axis_1e-16_ohm_m2": 30.2, "spin_polarisation_of_current_percent": -12}, "ground_state": {"method": "r²SCAN", "program": "dft", "energy_above_hull_meV_per_atom": 116, "magnetic_order": "ferrimagnetic", "kind_of_order_is_decided_in_this_method": false}, "notes_on_the_results": {"notes": ["The plasma frequency is 2.27 eV in the ab plane and 1.98 along c, with a root mean square of 2.18.", "The resistivity times λ is 27.7 × 10⁻¹⁶ Ω m² in the ab plane and 30.2 along c, with a harmonic mean of 28.5.", "The mean plasma frequency is 1.45 eV for the majority spin and 1.63 eV for the minority spin, which add in squares. In these sums the two spins have 0.14 and 0.23 states per eV and atom, with root-mean-square velocities of 2.67 and 2.30 × 10⁵ m/s. With one relaxation time, the current's spin polarisation is 12%, in favour of the minority spin.", "The remaining notes are on the crystal's structure and ground state.", "In its magnetic order, a distortion shifts atoms by up to 0.06 Å, which is averaged out in the structure that is given."]}, "run_times": {"this_property": ["r²SCAN single point with band energies, 8 runs (20 atoms, 392 k-points, spin-polarised): from 61 s (bands at 98 k-points) to 1.9 min (bands at 320 k-points) on 16 vCPUs (AMD EPYC), summing to 13 min.", "BoltzTraP2, band interpolation and Boltzmann transport, 4 runs (20 atoms, 17 bands): from 3 s (44 irreducible k-points) to 7 s (588 irreducible k-points) on 4 vCPUs (AMD EPYC), summing to 18 s.", "Together these used 3.4 vCPU-hours."]}}